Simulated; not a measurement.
{"formula": "ZrSnS3", "space_group": "Pnma", "property": "the optical frequencies, with the atoms that move in each", "method": {"name": "lattice dynamics at Γ, starting from the crystal as relaxed in revPBE", "program": "our DFT code", "run_in": "revPBE", "as_run": ["Our DFT code calculated the vibrations at Γ by perturbation theory in revPBE, for the relaxed crystal."], "in_general": "The harmonic frequencies at the zone centre of the primitive cell are calculated in the ground state's own method and magnetic order, for a metal or an insulator. They leave out the longitudinal shift, anharmonicity and the rest of the zone, so they can't show that a crystal is stable. Against 15 or more crystals' measurements, r²SCAN's and HSE06's highest frequency was typically 2 or 3% off, more if soft. Our DFT code gives the force constants, or VASP the forces on displaced atoms, from which our own scripts take them. The scripts impose the crystal's symmetry and the acoustic sum rule, and find the modes."}, "notes": ["Our DFT code calculated the vibrations at Γ by perturbation theory in revPBE, for the relaxed crystal."], "caution": "Some of these results are doubtful; see the notes after them.", "structure": {"cell": {"a": 10.953, "b": 3.764, "c": 17.812}, "sites": [["Zr", "4c", 0.1248, 0.25, 0.0496], ["Sn", "4c", 0.1401, 0.25, 0.6519], ["S", "4c", 0.0288, 0.25, 0.9167], ["S", "4c", 0.2218, 0.25, 0.5134], ["S", "4c", 0.2045, 0.25, 0.1867]], "relaxed_in": "revPBE", "starting_structure": "a measured one from the Crystallography Open Database"}, "values": {"lowest_optical_vibration_at_Γ_in_cm⁻¹": 4, "highest_vibration_at_Γ_without_the_longitudinal_shift_in_cm⁻¹": 315}, "notes_on_the_results": {"notes": ["Optical vibrations at Γ in cm⁻¹, each with the element that has the largest share of its kinetic energy: 4 (39% Sn), 6 (42% Sn), 7 (38% Sn), 8 (70% Sn), 8 (71% Sn), 31 (43% Sn), 31 (40% Sn), 44 (69% Sn), 45 (69% Sn), 55 (66% Zr), 56 (66% Zr), 63 (51% Zr), 63 (51% Zr), 71 (72% Sn), 72 (83% Zr), 72 (82% Zr), 73 (71% Sn), 123 (46% Sn), 125 (46% Sn), 139 (74% S), 139 (74% S), 151 (51% Zr), 151 (51% Zr), 160 (92% S), 160 (92% S), 216 (94% S), 216 (94% S), 219 (87% S), 219 (87% S), 220 (93% S), 220 (93% S), 223 (83% S), 224 (84% S), 225 (90% S), 225 (90% S), 234 (100% S), 234 (100% S), 239 (82% S), 239 (82% S), 253 (79% S), 254 (94% S), 259 (84% S), 270 (83% S), 270 (75% S), 272 (83% S), 284 (80% S), 288 (82% S), 289 (80% S), 289 (84% S), 294 (91% S), 295 (92% S), 303 (70% S), 305 (67% S), 306 (87% S), 307 (90% S), 309 (67% S), 315 (64% S). In a polar crystal these are the transverse frequencies.", "The lowest frequency is too near zero to tell whether the crystal would distort, since for such a vibration a real one under 20 cm⁻¹ can't be told from an imaginary one.", "Each element's frequency in cm⁻¹, if one of its atoms moved in every primitive cell, all in step, with the other atoms held, as a root mean square over sites and directions: Zr 159, Sn 117 and S 232. That leaves out the forces between an atom and its own copies, the nearest 3.8 Å away, so an atom that moved alone could be far faster. The root mean square of all the frequencies at Γ, with the three acoustic ones as zero, is 200 cm⁻¹."], "on_the_method": {"caveats": ["The lowest frequency is too near zero to tell whether the crystal would distort, since for such a vibration a real one under 20 cm⁻¹ can't be told from an imaginary one.", "Its layers, chains or molecules are all but unbound in this functional, so its volume probably depends on where the relaxation stopped."]}}, "run_times": {"this_calculation": ["Our DFT code, revPBE DFPT Γ-point phonons with their ground state, 2 runs (20 atoms): 98 s (32 k-points) and 3.2 min (120 k-points) on 16 vCPUs."]}}